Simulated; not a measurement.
{"formula": "TbRh4B4", "space_group": "P4_2/nmc", "property": "optical response and colour of a metal", "method": {"name": "r²SCAN", "program": "our DFT code", "known_error": "In our tests on 21 metals, its reflectance near 633 nm missed the measured one by 4 percentage points in the median, but by 19 to 28 in copper, TiN and AuAl₂, and in an earlier test by 38 in VN."}, "notes": ["The spectrum is that of independent particles, without local fields or spin–orbit coupling. The free electrons' damping isn't calculated, but taken as 0.1 eV. The transitions between bands are smeared by 0.1 eV, and their lifetimes, which would smooth peaks and dips, are left out.", "A reflectance is a flat surface's at normal incidence, and the colour is that of its mirror reflection in daylight. They and ε are means over polarisations. The film is free-standing and has that mean ε, and the sunlight is AM1.5G. The sphere is far smaller than the wavelength, and a value for a range is a mean over photon energy. The dip is the lowest clear local minimum from 390 to 750 nm, and its place is only rough.", "The lowest plasmon is taken as the first energy at which ε₁ rises through zero with an ε₂ under 2, or under 5 if that zero is sharp. The strongest peak of energy loss can lie far higher. Over 8 eV ε₁ often grazes zero, so the plasmon can be many eV wide, and another zero could have counted. Its energy hasn't been tested against measurement.", "The remaining notes are on the crystal's structure and ground state.", "A real form can lie above another if it is made at high pressure or temperature. DFT can also misrank two forms, as r²SCAN puts rutile above anatase, and hcp Co above bcc."], "caution": "The crystal's structure or ground state is in some doubt; see the notes after the results.", "structure": {"origin_choice": 2, "cell": {"a": 5.309, "c": 7.422}, "sites": [["Tb", "2a", 0.75, 0.25, 0.75], ["Rh", "8g", 0.25, 0.5016, 0.6049], ["B", "8g", 0.25, 0.0801, 0.9004]], "relaxed_in": "r²SCAN", "starting_structure": "a calculated one from the Materials Project"}, "values": {"unscreened_plasma_energy_of_free_electrons_eV": 3.71, "least_unscreened_plasma_energy_over_polarisations_eV": 3.06, "polarisation_of_plasmon_and_onset": "across c", "lowest_plasmon_eV": 17.79, "interband_onset_eV": null, "reflectance_percent": {"450 nm": 53, "550 nm": 51, "633 nm": 53, "650 nm": 54}, "permittivity_at_633_nm": {"ε1": -0.15, "ε2": 19}, "dip_in_reflectance": {"wavelength_nm": 510, "reflectance_percent": 49}, "interband_ε2": {"0.5 eV": 50, "0.75 eV": 40, "1 eV": 25, "1.25 eV": 28, "1.5 eV": 27, "2 eV": 19, "3 eV": 15, "5 eV": 9.0}, "plasmonic_quality_−ε1/ε2_at_633_nm": 0.01, "colour_CIELAB": {"L*": 77, "a*": 3, "b*": -2, "C*": 3}, "sunlight_absorbed_by_an_opaque_piece_percent": 43, "daylight_through_a_10_nm_film_percent": 24, "width_of_hyperbolic_range_eV": 0.0, "absorption_of_a_small_sphere_in_water_um2_per_um3": {"400 to 700 nm": 14, "700 to 1350 nm": 5.1}, "mean_interband_ε2_from_800_to_2500_nm": 32}, "ground_state": {"method": "r²SCAN", "program": "our DFT code", "energy_above_hull_meV_per_atom": 17, "magnetic_order_without_4f_moments": "none"}, "notes_on_the_results": {"notes": ["Our DFT code found the electrons' ground state again for the spectrum, with its own PAW datasets, at the structure that an earlier build had relaxed. The spectrum's ε₁ includes, at each photon energy, the part from the empty bands above those that are summed, and from the atoms' cores where their datasets allow that.", "The free electrons' plasma energy is 3.71 eV (4.0 across c and 3.1 along c). The plasmon is given for light polarised across c, where the crystal conducts best. That polarisation's ε₁ first rises through zero at 1.19 eV, but with an ε₂ of 23 that is too damped to count as a plasmon. The lowest zero that is sharp, or has little loss, is the plasmon at 17.79 eV.", "For light polarised across c, the ε₂ of the transitions between bands is already over 1 at 0.3 eV, the lowest energy that is looked at, so no onset is given. A clear window, in which it stays under 1 just above the plasmon, is looked for only where the plasmon lies under 5 eV.", "At 633 nm, by axis, ε is 0.91 + 17i across c and −2.3 + 24i along c. Depending on the polarisation, it reflects 50% across c and 58% along c, a contrast of 8 points.", "The absorption of a small sphere of it in water has no strong, clear peak between 0.5 and 5 eV, but rises to 41 μm² per μm³ by 5 eV. The sphere's plasmon needs ε₁ near −3.5 and a small ε₂.", "From 6.70 eV to 7.09 eV, ε₁ is negative for one polarisation and positive for another, and that is the widest of several such stretches. But to count as hyperbolic it has to be larger in size than ε₂ in both, and no such range is 0.05 eV wide. Within that stretch it comes nearest at 6.94 eV, where ε is 0.50 + 7.6i across c and −0.44 + 6.7i along c.", "The 4f electrons of Tb are held in the core, so their absorption is missing.", "ε₁ only grazes zero at the plasmon of 17.79 eV, so a small change in ε₁ would remove that crossing. At energies just above the plasmon it stays under 0.05, and it turns negative again at 18.02 eV. Its widest positive stretch after that is from 20.78 eV to the spectrum's end, at 24.00 eV.", "The remaining notes are on the crystal's structure and ground state.", "Another structure of this formula, one built by analogy with a form of TbIr₄B₄, in space group P4_2/n, lies 13 meV per atom below the crystal.", "Tb is calculated as trivalent, with its 4f electrons held in the core, so their moment and levels are left out. For the structure and ground state, its PAW file is pslibrary's, regenerated with an added f projector that was set by agreement with VASP."]}, "run_times": {"this_property": ["Our DFT code, r²SCAN single point with independent-particle optics (18 atoms, 256 k-points, 120 empty bands, k·p interpolation between the k-points): 80 s on 16 vCPUs (Intel Xeon)."]}}